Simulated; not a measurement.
{"formula": "BaY2O4", "space_group": "Cmcm", "property": "electronic permittivity and Born charges", "method": {"name": "HSE06 perturbation theory, with the ions held, on the structure from r²SCAN", "program": "dft", "known_error": "In our tests of HSE06 on 19 crystals without moments, the electronic permittivity was typically 2% from the measured one, and at worst 35% too low."}, "notes": ["The indices and the reflectance, at normal incidence, hold well below the gap and above the vibrations, and the polarisability is by Clausius and Mossotti's relation. A single permittivity is a mean over directions, and the single index and the reflectance follow from the mean electronic permittivity. The principal indices are listed lowest first, and the birefringence is their spread.", "Tensors have x along a and y in the plane of a and b, and a Born tensor is that of the atom at its site's listed position, with a row for each direction of the field. An element's sites are numbered in the structure's order.", "The structure's stability wasn't tested in HSE06.", "The remaining notes are on the crystal's structure and ground state.", "The gap in r²SCAN is typically 20 to 30% too narrow, by our tests."], "caution": "The crystal's structure or ground state is in some doubt; see the notes after the results.", "structure": {"cell": {"a": 3.429, "b": 11.31, "c": 11.411}, "sites": [["Ba", "4c", 0, 0.1124, 0.25], ["Y", "8f", 0, 0.3656, 0.0708], ["O", "4a", 0, 0, 0], ["O", "4c", 0, 0.44, 0.25], ["O", "8f", 0, 0.261, 0.6022]], "relaxed_in": "r²SCAN", "starting_structure": "a calculated one from the Alexandria database"}, "values": {"electronic_permittivity": 3.78, "refractive_index": 1.94, "principal_refractive_indices": [1.912, 1.952, 1.97], "birefringence": 0.057, "reflectance_below_the_gap": 0.103, "electronic_polarisability_Å3_per_formula_unit": 12.7, "electronic_permittivity_tensor": [[3.88, 0, 0], [0, 3.81, 0], [0, 0, 3.66]], "born_charges_e": [{"site": "Ba", "mean": 2.68, "tensor": [[2.7, 0, 0], [0, 2.85, 0], [0, 0, 2.48]]}, {"site": "Y", "mean": 3.73, "tensor": [[3.89, 0, 0], [0, 3.67, 0.37], [0, 0.38, 3.61]]}, {"site": "O1", "mean": -2.49, "tensor": [[-2.88, 0, 0], [0, -2.6, 0.43], [0, 0.39, -1.99]]}, {"site": "O2", "mean": -2.6, "tensor": [[-1.99, 0, 0], [0, -2.57, 0], [0, 0, -3.22]]}, {"site": "O3", "mean": -2.52, "tensor": [[-2.81, 0, 0], [0, -2.5, -0.1], [0, -0.03, -2.25]]}]}, "ground_state": {"method": "r²SCAN", "program": "dft", "energy_above_hull_meV_per_atom": 44, "magnetic_order": "none"}, "notes_on_the_results": {"notes": ["The remaining notes are on the crystal's structure and ground state.", "The crystal lies 44 meV per atom above another structure of this formula, one from the Materials Project in space group Pnma."]}, "run_times": {"this_property": ["HSE06 single point (14 atoms, 12 k-points): 5 s on 16 vCPUs (AMD EPYC).", "HSE06 DFPT permittivity and Born charges with their ground state (14 atoms, 12 k-points, further k-points of its own for the field's response): 50 s on 16 vCPUs (Intel Xeon).", "Together these used 15 vCPU-minutes."]}}